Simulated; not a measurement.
{"formula": "RbCdCrBr6", "space_group": "P312", "property": "band gap", "method": {"name": "HSE06, without phonons or spin–orbit coupling", "program": "dft", "known_error": "In our tests on 44 magnetic insulators of 3d metals, HSE06 missed the measured gap, mostly an edge of absorption, by 0.7 eV on average, and was usually too wide."}, "notes": ["The least direct gap is taken within one spin.", "HSE06's band edges were sought on its k-mesh, at points where the ground state's bands lie at or near their edges, and where its own levels pointed to a narrower gap. So a place that symmetry doesn't fix is usually taken from those bands, and is only rough.", "Excitations within a partly filled d shell can absorb light far below this gap.", "Coordinates of k are in the reciprocal axes of the conventional cell.", "The remaining notes are on the crystal's structure and ground state.", "r²SCAN+U+rVV10 can choose the wrong magnetic order, or give one to a crystal that really has none."], "caution": "The crystal's structure or ground state is in some doubt; see the notes after the results.", "values": {"band_gap_eV": 3.19, "gap_type": "indirect", "valence_top_at": "Γ", "conduction_bottom_at": "near k = (0.33, 0.33, 0.25)", "least_direct_gap_eV": 3.26, "least_direct_gap_at": "near k = (0.33, 0.33, 0.16)", "sizes_of_the_largest_moments_within_atomic_spheres_μB": {"Cr": 2.93}}, "structure": {"cell": {"a": 6.845, "c": 7.476}, "sites": [["Rb", "1a", 0, 0, 0], ["Cd", "1d", "1/3", "2/3", 0.5], ["Cr", "1f", "2/3", "1/3", 0.5], ["Br", "6l", 0.3783, 0.0263, 0.3008]], "relaxed_in": "r²SCAN+U+rVV10 (U = 1 eV on Cr)", "starting_structure": "a calculated one from the Alexandria database"}, "ground_state": {"method": "r²SCAN+U+rVV10", "program": "dft", "energy_above_hull_meV_per_atom": 52, "band_gap_eV": 2.31, "magnetic_order": "ferromagnetic", "kind_of_order_is_decided_in_this_method": false}, "notes_on_the_results": {"notes": ["Both edges belong to the majority spin.", "The remaining notes are on the crystal's structure and ground state.", "The magnetic order is undecided, since the lowest states are too close to rank with confidence."]}, "run_times": {"this_property": ["HSE06 single point with band energies (9 atoms, 3×3×3 k-mesh, bands at 6 k-points, spin-polarised): 1.9 min on 16 vCPUs (Intel Xeon)."]}}